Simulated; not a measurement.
{"film": "amorphous HfSiO₄", "gas": "H₂", "method": "Plane-wave PAW DFT in VASP 6.6.1, at Γ, in fixed periodic cells with one neutral molecule or atom of the gas. The learned potential PET-MAD-S 1.6, with D3, proposed the sites and paths, and chose the optimiser's steps. Any structure here was then relaxed on r²SCAN+rVV10's own forces, with a cutoff of 400 eV and VASP's standard PAW datasets for most non-metals. Those settings also gave the vibrations, and leave multiple bonds such as N₂'s about 1% too long. Energies are single points at those structures, with more accurate datasets and a cutoff of 600 eV, in r²SCAN+rVV10, rev-vdW-DF2, PBE0-D3(BJ) and r²SCAN. The last lacks long-range dispersion, and any of them may prefer another site or path than the first's. Spin is assumed to be absent. Energies have no zero-point or thermal term, unless they say so.", "cells": "The film is modelled by 6 periodic cells, with no surface, which were chosen from 8 for a low energy, a wide gap and few dangling bonds. First the learned potential PET-MAD-S 1.6 quenched them from the melt at a median of about 70 K/ps, with springs to keep hot anions from pairing. r²SCAN, in an earlier build of our DFT code, then aged each by keeping whichever of over 100 local disturbances lowered it, and r²SCAN+rVV10 relaxed it to zero stress. This case tried 5 of them, with their atoms relaxed again in VASP.", "check_against_measurements": "This case has no verdict of its own. r²SCAN+rVV10's medians, with zero-point energy, were compared with measurements by marks that were set beforehand. For He, Ne, H₂, O₂, Ar and N₂ in plain, melt-quenched amorphous SiO₂ they're 0.07 eV from silica glass's heats of solution on average, and five bind too strongly. That passes the mark of 0.1 eV, but is 64% of their mean size, so it shows little more than that they're small. SiO₂ of ordinary density that was built by bond switching does the same.", "known_errors": "These are in r²SCAN+rVV10, with percentages of the values' mean size. A case's cells scatter by 0.12 eV (33%) on average, as a standard deviation, so a median of five is itself rough. In cells of 22 films, nearly all of light elements, eight k-points, relaxing at the final settings, or single points in a second code (our DFT code) each moved the value by at most 0.006 eV (under 2%) on average, as did eight copies of the cell with one molecule, in the learned potential. A harder search from another seed found a site more than 0.05 eV lower in 1 of 30 cells, by 0.38 eV (57% of that one).", "film_alone": {"atoms_in_a_cell": {"Hf": 18, "O": 72, "Si": 18}, "density_g_per_cm3": 5.44, "median_gap_at_Γ_eV": {"r²SCAN+rVV10": 4.67, "rev-vdW-DF2": 4.16, "PBE0-D3(BJ)": 6.6, "r²SCAN": 4.69}}, "definitions": "A cell's energy of solution is that of moving one molecule or atom from the vacuum to the lowest site found in that cell, and is negative where it binds. The gas has to stay whole, with no new covalent bond, though it may bind to a metal's ion, and H₂O, NH₃, HF and H₂ to any cation. The potential relaxed it from dozens of starts in each cell, and r²SCAN+rVV10 from the lowest few of those. A real film also has rare sites that cells so small lack, which could hold the first of a gas more tightly. The gas's vibrations are harmonic, with the film held. One whose force constant is negative or under 0.05 eV/Å² is listed as soft, and is raised to that wherever it's used. The film's strain energy is that of its atoms as they stand, with the gas taken away, minus the relaxed film's. Two of the film's atoms count as bonded up to 0.33 Å beyond their covalent radii's sum, but not a metal to a metal, Si or Ge, nor two cations that only share an edge. A bond is listed as broken or made only if their distance also changes by more than 0.5 Å.", "cells_with_a_value": 5, "free_gas_in_r²SCAN+rVV10": {"bonds_Å": [0.742], "wavenumbers_per_cm": [4400]}, "median_energy_of_solution_eV": {"r²SCAN+rVV10": -0.16, "rev-vdW-DF2": -0.17, "PBE0-D3(BJ)": -0.19, "r²SCAN": -0.07}, "methods_with_dispersion_agree": {"on_the_sign": true, "spread_eV": 0.03, "as_a_percent_of_r²SCAN+rVV10's": 19}, "r²SCAN+rVV10's_median_with_the_gas's_zero-point_energy_eV": -0.11, "by_cell": {"cell 1": {"energy_above_the_free_gas_eV": {"r²SCAN+rVV10": -0.09, "rev-vdW-DF2": -0.08, "PBE0-D3(BJ)": -0.11, "r²SCAN": 0.02}, "r²SCAN+rVV10": {"zero-point_energy_above_the_free_gas's_eV": 0.08, "gas's_wavenumbers_per_cm": [150, 190, 230, 280, 380, 4380], "gas's_bonds_Å": [0.745], "nearest_contacts_Å": "H···O 2.36, H···O 2.55, H···O 2.69, H···O 2.80, H···O 2.82, H···O 2.87", "gas's_Bader_charge": 0.01, "from_its_centre_to_the_untouched_film's_nearest_atom_Å": 2.69, "film's_largest_move_Å": "O 0.03", "film's_strain_energy_eV": 0.0, "film's_bonds_changed": "none", "gas's_atoms_from_its_centre_Å": "H 0.07 0.01 0.37; H -0.07 -0.01 -0.37", "film's_atoms_within_4_Å_of_that_centre": "O -0.14 -0.54 -2.67; O 0.18 1.98 1.99; O -1.96 -1.06 1.77; O 1.85 -1.72 -1.65; O 2.64 0.16 1.46; O 0.67 -0.80 2.99; O 2.76 1.57 -0.76; O -1.42 3.02 0.00; Si -1.18 2.76 1.58; O 2.00 -2.63 0.97; Si 1.12 -1.47 -3.09; O -2.09 1.29 -2.69; Si 2.17 -2.90 -0.62; Si 2.19 -0.24 2.96; O -2.79 -2.42 -0.42; Si -1.42 0.03 -3.44; Si 3.38 1.39 0.72; Si -2.80 -2.38 1.21; O -2.46 2.06 2.24; Hf -0.87 -1.92 3.35"}}, "cell 2": {"energy_above_the_free_gas_eV": {"r²SCAN+rVV10": -0.16, "rev-vdW-DF2": -0.11, "PBE0-D3(BJ)": -0.19, "r²SCAN": -0.06}, "r²SCAN+rVV10": {"zero-point_energy_above_the_free_gas's_eV": 0.1, "gas's_wavenumbers_per_cm": [190, 250, 320, 390, 570, 4270], "gas's_bonds_Å": [0.752], "nearest_contacts_Å": "H···O 2.26, H···O 2.43, H···Hf 2.80, H···O 2.94, H···O 2.95, H···O 2.96", "gas's_Bader_charge": 0.01, "from_its_centre_to_the_untouched_film's_nearest_atom_Å": 2.63, "film's_largest_move_Å": "O 0.11", "film's_strain_energy_eV": 0.02, "film's_bonds_changed": "none", "gas's_atoms_from_its_centre_Å": "H 0.15 -0.11 0.33; H -0.15 0.11 -0.33", "film's_atoms_within_4_Å_of_that_centre": "O -1.30 0.45 -2.23; O -0.24 0.29 2.70; Hf -2.09 0.89 1.68; O -0.95 2.46 1.28; O 1.75 -2.48 -0.42; O -2.11 -1.19 1.88; O -3.14 0.67 0.06; O 3.22 -0.34 -0.48; O 2.50 2.03 -1.22; Hf -3.10 -0.23 -1.65; O 2.03 -0.06 -2.88; Si 3.02 0.58 -1.80; O -2.84 -2.16 -0.87; O -0.46 -3.65 0.71; Si 3.27 -1.91 -0.15; Hf -2.43 -2.97 0.86; Si 1.03 -3.81 0.09; O -0.04 3.91 -0.73; Si -0.44 3.87 0.83"}}, "cell 3": {"energy_above_the_free_gas_eV": {"r²SCAN+rVV10": -0.29, "rev-vdW-DF2": -0.2, "PBE0-D3(BJ)": -0.3, "r²SCAN": -0.17}, "r²SCAN+rVV10": {"zero-point_energy_above_the_free_gas's_eV": 0.12, "gas's_wavenumbers_per_cm": [280, 320, 390, 410, 740, 4180], "gas's_bonds_Å": [0.758], "nearest_contacts_Å": "H···O 2.45, H···Hf 2.49, H···O 2.50, H···O 2.55, H···O 2.77, H···O 2.86", "gas's_Bader_charge": 0.02, "from_its_centre_to_the_untouched_film's_nearest_atom_Å": 2.56, "film's_largest_move_Å": "O 0.06", "film's_strain_energy_eV": 0.03, "film's_bonds_changed": "none", "gas's_atoms_from_its_centre_Å": "H 0.14 -0.24 -0.26; H -0.14 0.24 0.26", "film's_atoms_within_4_Å_of_that_centre": "Hf -2.05 -1.42 -0.22; O -1.46 -1.18 1.92; O -0.92 -1.74 -1.94; O -0.08 1.61 2.29; O 1.13 -1.86 1.92; O -2.61 0.07 -1.34; O -1.69 2.51 -0.09; O 2.39 0.19 -1.97; Si -0.37 -2.40 2.08; O 0.56 2.91 -1.29; O 2.61 1.99 0.99; O -0.77 -3.27 0.78; Hf -1.74 -0.15 -3.09; Hf 1.48 1.83 -2.67; O -2.86 1.08 1.86; O -0.44 1.41 -3.30; Si 3.45 -0.85 -1.27; O 3.77 -0.30 0.22; Si -0.85 3.59 -0.94; Si -2.94 2.39 0.91; Hf 1.53 2.68 2.44"}}, "cell 4": {"energy_above_the_free_gas_eV": {"r²SCAN+rVV10": -0.16, "rev-vdW-DF2": -0.17, "PBE0-D3(BJ)": -0.19, "r²SCAN": -0.07}, "r²SCAN+rVV10": {"zero-point_energy_above_the_free_gas's_eV": 0.05, "gas's_wavenumbers_per_cm": ["soft", "soft", 140, 220, 340, 4320], "gas's_bonds_Å": [0.749], "nearest_contacts_Å": "H···O 2.76, H···O 3.04, H···O 3.06, H···O 3.25, H···O 3.41, H···O 3.43", "gas's_Bader_charge": -0.01, "from_its_centre_to_the_untouched_film's_nearest_atom_Å": 3.12, "film's_largest_move_Å": "O 0.02", "film's_strain_energy_eV": 0.0, "film's_bonds_changed": "none", "gas's_atoms_from_its_centre_Å": "H 0.28 0.23 -0.10; H -0.28 -0.23 0.10", "film's_atoms_within_4_Å_of_that_centre": "O 2.80 1.30 -0.45; O -1.69 -1.83 -2.07; O -0.30 -2.17 2.46; O 2.68 -1.56 1.18; O -1.64 1.59 -2.77; Hf 1.34 -2.92 1.69; O 0.98 1.21 -3.31; O 0.48 3.62 0.16; Hf -2.70 -0.23 -2.70; O -3.48 1.08 -1.19; O 0.91 -0.21 3.72; O 0.72 -3.79 0.04; Hf 3.90 -0.18 0.19; Si -0.38 -1.19 3.73; O -3.84 -0.88 0.54"}}, "cell 5": {"energy_above_the_free_gas_eV": {"r²SCAN+rVV10": -0.21, "rev-vdW-DF2": -0.19, "PBE0-D3(BJ)": -0.22, "r²SCAN": -0.12}, "r²SCAN+rVV10": {"zero-point_energy_above_the_free_gas's_eV": 0.08, "gas's_wavenumbers_per_cm": ["soft", 210, 250, 280, 510, 4270], "gas's_bonds_Å": [0.752], "nearest_contacts_Å": "H···O 2.54, H···Hf 2.77, H···O 2.83, H···O 2.87, H···O 3.01, H···O 3.15", "gas's_Bader_charge": 0.0, "from_its_centre_to_the_untouched_film's_nearest_atom_Å": 2.73, "film's_largest_move_Å": "O 0.09", "film's_strain_energy_eV": 0.02, "film's_bonds_changed": "none", "gas's_atoms_from_its_centre_Å": "H -0.17 -0.25 0.23; H 0.17 0.25 -0.23", "film's_atoms_within_4_Å_of_that_centre": "Hf -1.35 -0.60 -2.38; O -0.03 0.78 -2.70; O -2.52 -1.49 -0.72; O -2.03 -0.22 2.41; O -0.43 -2.48 -2.16; O 2.41 1.12 -2.04; O -0.37 -3.35 0.69; O 2.45 2.51 0.74; Hf -3.48 -0.60 1.05; O 0.04 3.65 -0.86; Si 1.40 1.16 -3.30; O -3.70 0.97 -0.14; Hf -1.66 -3.38 -0.77; O -2.83 0.81 -2.71"}}}, "run_times": ["r²SCAN+rVV10 relaxation and vibrations of the free gas, in VASP (2 atoms): 198 s on 16 vCPUs (AMD EPYC).", "single points in r²SCAN+rVV10, then rev-vdW-DF2, then r²SCAN, then PBE0-D3(BJ), in VASP, 16 runs (2 to 110 atoms): 162 to 3,251 s each on 16 vCPUs (AMD EPYC, Intel Xeon).", "r²SCAN+rVV10 relaxation of the film alone, in VASP, 8 runs (108 atoms): 361 to 1,068 s each on 16 vCPUs (AMD EPYC, Intel Xeon).", "the search for sites and paths with the learned potential PET-MAD-S 1.6, 5 runs (110 atoms): 1,935 to 7,833 s each on 16 vCPUs (AMD EPYC).", "r²SCAN+rVV10 relaxation of the gas at a site, in VASP, 20 runs (110 atoms): 230 to 1,664 s each on 16 vCPUs (AMD EPYC, Intel Xeon).", "r²SCAN+rVV10 search for the saddle at a top, in VASP, 15 runs (110 atoms): 342 to 1,514 s each on 16 vCPUs (AMD EPYC, Intel Xeon).", "r²SCAN+rVV10 relaxations from both sides of the highest top, in VASP, 5 runs (110 atoms): 1,252 to 1,958 s each on 16 vCPUs (AMD EPYC, Intel Xeon).", "single points in r²SCAN+rVV10, in VASP, 10 runs (108 atoms): 277 to 978 s each on 16 vCPUs (AMD EPYC, Intel Xeon).", "r²SCAN+rVV10 vibrations of the gas in the held film, in VASP, 10 runs (110 atoms): 642 to 1,388 s each on 16 vCPUs (AMD EPYC, Intel Xeon)."]}